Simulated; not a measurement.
{"formula": "Be2GeSiN4", "space_group": "I-4", "property": "Seebeck coefficient against doping and temperature", "of": {"carriers": "holes"}, "method": {"name": "Boltzmann equation at a constant relaxation time, on HSE06's bands with spin–orbit coupling, as our own script fitted them to its levels and r²SCAN's", "program": "The DFT code and BoltzTraP2 26.3.1"}, "notes": ["BoltzTraP2 interpolated the bands from 554 k-points that symmetry leaves distinct, and misses further points near the edges by about 1 meV.", "Each mass is that of one parabolic band with as many holes and the same conductivity or Seebeck coefficient.", "The values without an axis are for grains of all orientations side by side.", "While one sign of carrier conducts, the coefficient depends on how the relaxation time changes with energy, and not on its length. The second set of values has scattering in proportion to the density of states, which in doped crystals missed measurements by more, nearly always falling short, and sometimes had the wrong sign.", "Doping only moves the Fermi level in the static crystal's bands, which is crude at 10²¹ per cm³. Phonon drag and polarons are left out, and whether the crystal can be so doped or so heated isn't calculated.", "The remaining notes are on the crystal's structure and ground state.", "The gap in r²SCAN is typically 20 to 30% too narrow, by our tests."], "caution": "Some of these results are doubtful; see the notes after them.", "structure": {"cell": {"a": 4.115, "c": 8.267}, "sites": [["Be", "2a", 0, 0, 0], ["Be", "2c", 0, 0.5, 0.25], ["Ge", "2b", 0, 0, 0.5], ["Si", "2d", 0, 0.5, 0.75], ["N", "8g", 0.2377, 0.2441, 0.8704]], "relaxed_in": "r²SCAN", "starting_structure": "a calculated one from the Open Quantum Materials Database"}, "values": {"net_doping_per_cm3": [1e+18, 1e+19, 1e+20, 1e+21], "seebeck_coefficient_microvolt_per_K": {"300 K": [620, 423, 236, 98], "600 K": [735, 537, 342, 166], "900 K": [795, 596, 399, 212]}, "seebeck_coefficient_with_scattering_by_density_of_states_microvolt_per_K": {"300 K": [532, 336, 158, 57], "600 K": [654, 456, 265, 112], "900 K": [724, 526, 330, 156]}, "seebeck_coefficient_by_axis_microvolt_per_K": {"a": {"300 K": [618, 421, 233, 95], "600 K": [731, 533, 338, 163], "900 K": [792, 594, 397, 210]}, "c": {"300 K": [624, 427, 243, 105], "600 K": [743, 545, 350, 171], "900 K": [800, 602, 405, 215]}}, "conductivity_over_relaxation_time_1e18_per_ohm_m_s": {"300 K": [0.031, 0.31, 3.1, 28], "600 K": [0.028, 0.28, 2.8, 27], "900 K": [0.027, 0.27, 2.7, 26]}, "conductivity_over_relaxation_time_by_axis_1e18_per_ohm_m_s": {"a": {"300 K": [0.033, 0.33, 3.2, 28], "600 K": [0.029, 0.29, 2.9, 27], "900 K": [0.028, 0.28, 2.7, 26]}, "c": {"300 K": [0.027, 0.27, 2.7, 26], "600 K": [0.026, 0.26, 2.6, 26], "900 K": [0.026, 0.26, 2.6, 26]}}, "fermi_level_below_the_valence_band_top_eV": {"300 K": [-0.11, -0.05, 0.02, 0.12], "600 K": [-0.29, -0.18, -0.05, 0.1], "900 K": [-0.5, -0.32, -0.14, 0.06]}, "conductivity_mass_in_electron_masses": {"300 K": [0.9, 0.9, 0.92, 1.0], "600 K": [0.99, 0.99, 1.0, 1.0], "900 K": [1.0, 1.0, 1.0, 1.1]}, "seebeck_mass_in_electron_masses": {"300 K": [2.7, 2.7, 2.8, 3.5], "600 K": [3.2, 3.2, 3.3, 3.5], "900 K": [3.4, 3.4, 3.5, 3.5]}, "highest_power_factor_over_relaxation_time_1e10_W_per_m_K2_s": {"300 K": 27, "600 K": 74, "900 K": 120}, "doping_at_that_power_factor_per_cm3": {"300 K": 1e+21, "600 K": 1e+21, "900 K": 1e+21}, "seebeck_coefficient_at_that_power_factor_microvolt_per_K": {"300 K": 98, "600 K": 166, "900 K": 212}, "with_a_coefficient_of_at_least_100_microvolt_per_K": {"highest_power_factor_over_relaxation_time_1e10_W_per_m_K2_s": {"300 K": 27}, "doping_at_that_power_factor_per_cm3": {"300 K": 9e+20}, "seebeck_coefficient_at_that_power_factor_microvolt_per_K": {"300 K": 102}}, "gap_of_these_bands_eV": 4.7}, "ground_state": {"method": "r²SCAN", "program": "dft", "energy_above_hull_meV_per_atom": 7, "magnetic_order": "none"}, "notes_on_the_results": {"notes": ["The bands are r²SCAN's, corrected by a fit to HSE06's own levels at 62 k-points. Near the edges the fit misses a point that is left out of it by about 1 meV, on average.", "The bands have a gap of 4.70 eV, against a gap of 4.03 eV in r²SCAN with spin–orbit coupling.", "Within 0.3 eV of their top, the valence bands have maxima at Γ (one valley, shared by 2 bands) and at Γ (one valley, 0.14 eV lower).", "The highest power factor is sought among the dopings of 10¹⁷ to 10²¹ per cm³ that give the coefficient the carriers' own sign, and leave the Fermi level within 0.5 eV of the gap. At 300, 600 and 900 K it is still rising at one of those limits. At 300 K its coefficient is under 100 μV/K in size, so the carriers' own conduction of heat would leave a poor thermoelectric."], "on_the_method": {"known_error": "In our only tests with gaps over 1 eV in r²SCAN, on three oxides and TiCoSb, whose gaps reach 2.2 eV, it fell short of all 14 measured coefficients, typically by a third."}}, "run_times": {"this_property": ["r²SCAN+SOC single point with band energies, 3 runs (8 atoms, 128 k-points): from 11 s (bands at 92 k-points) to 17 s (bands at 258 k-points) on 16 vCPUs (AMD EPYC), summing to 43 s.", "r²SCAN+SOC single point with band energies (8 atoms, 128 k-points, bands at 14 k-points): 11 s on 4 vCPUs (AMD EPYC).", "Gaussian-process model of a hybrid's correction to the bands, 3 runs: 2 s each on 4 vCPUs (AMD EPYC), summing to 6 s.", "HSE06+SOC single point with band energies, 2 runs (8 atoms, 75 k-points, light settings): 40 s (bands at 20 k-points) and 46 s (bands at 28 k-points) on 16 vCPUs (AMD EPYC).", "BoltzTraP2, band interpolation and Boltzmann transport (8 atoms, 12 bands, 554 irreducible k-points): 11 s on 4 vCPUs (AMD EPYC).", "BoltzTraP2, band interpolation and search for valleys (8 atoms, 12 bands, 554 irreducible k-points): 7 s on 4 vCPUs (AMD EPYC).", "Together these used 37 vCPU-minutes."]}}